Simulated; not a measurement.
{"series": "H₂ molecules in amorphous InGaZnO₄ of low density (5.53 g/cm³)", "what_changes": "the site", "about": "These values are gathered from the members' own records, and the series may have further members that aren't given here. A pair of members is compared in the methods that have both. The methods disagree on it if two put it in opposite orders, each by more than any stated margin, and it's otherwise too close to tell if one is within that margin. Signs are counted likewise. A percentage is null where the mean size is within the margin. Agreement between methods doesn't show that they're right.", "quantities": [{"quantity": "the formation energy at charge 0, where H₂ stays whole, in eV", "methods_and_checks": ["Plane-wave PAW DFT, in periodic amorphous cells of about 72 metal atoms that a learned potential quenched and r²SCAN relaxed. r²SCAN found the structures, and the hybrids are single points there. DD-PBE0 has 1/ε∞ of exact exchange, and HISS is a double range-separated hybrid. \"HSE06, relaxed\" is no single point, but has each structure converged again in HSE06. At each charge DFT relaxed starting structures about the site, and for a full shell that stayed there a learned potential proposed more. The lowest form at the site was taken, which needn't be the lowest in the cell. Where hops were searched, it then settled, step by step, into any lower minimum that it reaches with its electrons kept, either over less than 0.2 eV or, if that minimum is no hop away, by a way no higher than its lowest hop. Values are for the settled form unless they say otherwise. Only intact H₂ was searched, and a split pair may lie lower. Its turning is treated as a harmonic vibration, which is crude in a wide void. A formation energy has the Fermi level at the conduction edge, counts O from ½O₂ and H from ½H₂ at rest, and has Kumagai and Oba's correction for a charge's images. A level (q/q′) is the Fermi level at which those charges tie. Levels are counted from the same method's conduction edge in the perfect cell, with its atoms at rest, so a negative one is in the gap and a positive one in the band. A site that has no such form, as one that traps nothing, has no value. From each method's conduction edge, 29 levels lay on average 0.57 eV higher in r²SCAN than in the RPA with G₀W₀'s edge, and 0.40 higher in HSE06 (19 and 14% of G₀W₀'s gap). DD-PBE0's and HISS's differed from the RPA's by 2 and 5% of it (root mean squares), though their gaps are 17% wider. In a larger sample r²SCAN's offset from the RPA was about 60% greater in Ga₂O₃ than in In-rich films, and HSE06's 35% (from seven and eight levels), so both probably understate a fall in levels with Ga. Shallow forms may ionise in a larger cell, and are commonest in films with little Ga. We found no measured energy of H₂ in such a film, so that is unchecked. In crystalline ZnO, r²SCAN's harmonic H–H stretch was 1.4% under the one that measured lines imply."], "members": [{"member": "cell 1, site 157", "r²SCAN": -0.1, "HSE06": -0.03, "DD-PBE0": -0.03, "HISS": -0.05, "HSE06, relaxed": -0.03}, {"member": "cell 4, site 140", "r²SCAN": 0.02, "HSE06": 0.11, "DD-PBE0": 0.1, "HISS": 0.07, "HSE06, relaxed": 0.12}, {"member": "cell 5, site 94", "r²SCAN": 0.01, "HSE06": 0.1, "DD-PBE0": 0.08, "HISS": 0.03, "HSE06, relaxed": 0.1}, {"member": "cell 6, site 97", "r²SCAN": -0.08, "HSE06": -0.01, "DD-PBE0": -0.01, "HISS": -0.03, "HSE06, relaxed": -0.01}, {"member": "cell 7, site 113", "r²SCAN": 0.0, "HSE06": 0.08, "DD-PBE0": 0.07, "HISS": 0.03, "HSE06, relaxed": 0.09}, {"member": "cell 8, site 126", "r²SCAN": -0.03, "HSE06": 0.06, "DD-PBE0": 0.05, "HISS": 0.02, "HSE06, relaxed": 0.06}], "agreement": {"margin": 0.05, "all methods": {"on_each_member's_sign": {"agree": 0, "disagree": 0, "too_close_to_tell": 6}, "on_each_pair's_order": {"agree": 7, "disagree": 0, "too_close_to_tell": 8}}, "HSE06 against r²SCAN": {"on_each_member's_sign": {"agree": 0, "disagree": 0, "too_close_to_tell": 6}, "on_each_pair's_order": {"agree": 7, "disagree": 0, "too_close_to_tell": 8}, "mean_difference": 0.0817, "mean_absolute_difference_as_percent_of_the_mean_size": null, "mean_absolute_difference_in_changes_between_members_as_percent_of_their_mean_size": 18.9}, "DD-PBE0 against r²SCAN": {"on_each_member's_sign": {"agree": 0, "disagree": 0, "too_close_to_tell": 6}, "on_each_pair's_order": {"agree": 7, "disagree": 0, "too_close_to_tell": 8}, "mean_difference": 0.0733, "mean_absolute_difference_as_percent_of_the_mean_size": null, "mean_absolute_difference_in_changes_between_members_as_percent_of_their_mean_size": 8.9}, "HISS against r²SCAN": {"on_each_member's_sign": {"agree": 0, "disagree": 0, "too_close_to_tell": 6}, "on_each_pair's_order": {"agree": 7, "disagree": 0, "too_close_to_tell": 8}, "mean_difference": 0.0417, "mean_absolute_difference_as_percent_of_the_mean_size": null, "mean_absolute_difference_in_changes_between_members_as_percent_of_their_mean_size": 23.3}, "HSE06, relaxed against r²SCAN": {"on_each_member's_sign": {"agree": 0, "disagree": 0, "too_close_to_tell": 6}, "on_each_pair's_order": {"agree": 7, "disagree": 0, "too_close_to_tell": 8}, "mean_difference": 0.085, "mean_absolute_difference_as_percent_of_the_mean_size": null, "mean_absolute_difference_in_changes_between_members_as_percent_of_their_mean_size": 23.3}}}, {"quantity": "the barrier of the lowest hop found at charge 0 (H₂ moves to another place), in eV", "methods_and_checks": ["Plane-wave PAW DFT, in periodic amorphous cells of about 72 metal atoms that a learned potential quenched and r²SCAN relaxed. r²SCAN found the structures, and the hybrids are single points there. DD-PBE0 has 1/ε∞ of exact exchange, and HISS is a double range-separated hybrid. \"HSE06, relaxed\" is no single point, but has each structure converged again in HSE06. At each charge DFT relaxed starting structures about the site, and for a full shell that stayed there a learned potential proposed more. The lowest form at the site was taken, which needn't be the lowest in the cell. Where hops were searched, it then settled, step by step, into any lower minimum that it reaches with its electrons kept, either over less than 0.2 eV or, if that minimum is no hop away, by a way no higher than its lowest hop. Values are for the settled form unless they say otherwise. Only intact H₂ was searched, and a split pair may lie lower. Its turning is treated as a harmonic vibration, which is crude in a wide void. A hop moves an O or H by over 1.5 Å to another site, or changes what an H is bonded to. It keeps any trapped electrons at every minimum and saddle on its way, and in r²SCAN has a barrier back of at least 0.15 eV. Its barrier is r²SCAN's highest saddle over the start, with no zero-point energy or correction for images. Where it has several, those within 0.1 eV of that one were tested too, and some lower ones, as where its prefactor is large. Its rate adds the waiting time over any of them that lengthens the wait by a quarter or more in some method. An untested one may still be the slowest. A rate is along that one way, and counts no time in any minimum but the start. A hop's end may fall further. A single hop may be undone, so these aren't the activation energies of diffusion. A hop is a site's lowest of its sort in r²SCAN, even where the defect would sooner ionise. A site has no value where none of that sort was converged, and may have none where its search suggests a lower one, so those that have one needn't be typical. Nor has it one in a method in which the hop is shallow, with a filled level at its start or a counted saddle over the conduction edge or within 0.3 eV of it. Against the RPA at the same structures, 36 barriers of defects with H were on average 12% lower in r²SCAN, and 7 to 8% in HSE06 and DD-PBE0, while HISS's scattered by 12%. For 24 of bare vacancies, the root mean square difference was 5% in HSE06 and DD-PBE0, 10% in r²SCAN and 14% in HISS. Converged again in cells eight times as large, in r²SCAN at the lower cutoff, 61 barriers moved by 0.10 eV (root mean square; 12% of their mean), and most where the defect rearranges the film widely. Nine more had saddles whose filled level lay over r²SCAN's conduction edge or within 0.3 eV of it, and at least four of those ionised. Even with their electrons kept at the defect, the nine fell by 25% on average (17% in HSE06 at those structures), and two by over 75%. We found no measured barrier or rate that is known to be this defect's, so these values are unchecked. Models of films' anneals and transistors' drift that were built on like calculations have missed their tests against measurements."], "members": [{"member": "cell 1, site 157", "r²SCAN": 0.56, "HSE06": 0.6, "DD-PBE0": 0.59, "HISS": 0.59, "HSE06, relaxed": 0.61}, {"member": "cell 4, site 140", "r²SCAN": 0.83, "HSE06": 0.84, "DD-PBE0": 0.84, "HISS": 0.87, "HSE06, relaxed": 0.85}, {"member": "cell 5, site 94", "r²SCAN": 0.36, "HSE06": 0.34, "DD-PBE0": 0.34, "HISS": 0.33, "HSE06, relaxed": 0.35}, {"member": "cell 6, site 97", "r²SCAN": 0.5, "HSE06": 0.54, "DD-PBE0": 0.52, "HISS": 0.5, "HSE06, relaxed": 0.54}, {"member": "cell 7, site 113", "r²SCAN": 0.85, "HSE06": 0.96, "DD-PBE0": 0.99, "HISS": 1.06, "HSE06, relaxed": 0.96}, {"member": "cell 8, site 126", "r²SCAN": 0.31, "HSE06": 0.3, "DD-PBE0": 0.3, "HISS": 0.3, "HSE06, relaxed": 0.3}], "agreement": {"margin": 0.05, "all methods": {"on_each_member's_sign": {"agree": 6, "disagree": 0}, "on_each_pair's_order": {"agree": 13, "disagree": 0, "too_close_to_tell": 2}}, "HSE06 against r²SCAN": {"on_each_member's_sign": {"agree": 6, "disagree": 0}, "on_each_pair's_order": {"agree": 13, "disagree": 0, "too_close_to_tell": 2}, "mean_difference": 0.0283, "mean_absolute_difference_as_percent_of_the_mean_size": 6.7, "mean_absolute_difference_in_changes_between_members_as_percent_of_their_mean_size": 19.9}, "DD-PBE0 against r²SCAN": {"on_each_member's_sign": {"agree": 6, "disagree": 0}, "on_each_pair's_order": {"agree": 13, "disagree": 0, "too_close_to_tell": 2}, "mean_difference": 0.0283, "mean_absolute_difference_as_percent_of_the_mean_size": 6.7, "mean_absolute_difference_in_changes_between_members_as_percent_of_their_mean_size": 22.3}, "HISS against r²SCAN": {"on_each_member's_sign": {"agree": 6, "disagree": 0}, "on_each_pair's_order": {"agree": 13, "disagree": 0, "too_close_to_tell": 2}, "mean_difference": 0.04, "mean_absolute_difference_as_percent_of_the_mean_size": 9.4, "mean_absolute_difference_in_changes_between_members_as_percent_of_their_mean_size": 33.1}, "HSE06, relaxed against r²SCAN": {"on_each_member's_sign": {"agree": 6, "disagree": 0}, "on_each_pair's_order": {"agree": 13, "disagree": 0, "too_close_to_tell": 2}, "mean_difference": 0.0333, "mean_absolute_difference_as_percent_of_the_mean_size": 7.0, "mean_absolute_difference_in_changes_between_members_as_percent_of_their_mean_size": 19.2}}}, {"quantity": "the barrier of the lowest hop found at charge 0 (from H₂ to one H on metal and a hydroxyl), in eV", "methods_and_checks": ["Plane-wave PAW DFT, in periodic amorphous cells of about 72 metal atoms that a learned potential quenched and r²SCAN relaxed. r²SCAN found the structures, and the hybrids are single points there. DD-PBE0 has 1/ε∞ of exact exchange, and HISS is a double range-separated hybrid. \"HSE06, relaxed\" is no single point, but has each structure converged again in HSE06. At each charge DFT relaxed starting structures about the site, and for a full shell that stayed there a learned potential proposed more. The lowest form at the site was taken, which needn't be the lowest in the cell. Where hops were searched, it then settled, step by step, into any lower minimum that it reaches with its electrons kept, either over less than 0.2 eV or, if that minimum is no hop away, by a way no higher than its lowest hop. Values are for the settled form unless they say otherwise. Only intact H₂ was searched, and a split pair may lie lower. Its turning is treated as a harmonic vibration, which is crude in a wide void. A hop moves an O or H by over 1.5 Å to another site, or changes what an H is bonded to. It keeps any trapped electrons at every minimum and saddle on its way, and in r²SCAN has a barrier back of at least 0.15 eV. Its barrier is r²SCAN's highest saddle over the start, with no zero-point energy or correction for images. Where it has several, those within 0.1 eV of that one were tested too, and some lower ones, as where its prefactor is large. Its rate adds the waiting time over any of them that lengthens the wait by a quarter or more in some method. An untested one may still be the slowest. A rate is along that one way, and counts no time in any minimum but the start. A hop's end may fall further. A single hop may be undone, so these aren't the activation energies of diffusion. A hop is a site's lowest of its sort in r²SCAN, even where the defect would sooner ionise. A site has no value where none of that sort was converged, and may have none where its search suggests a lower one, so those that have one needn't be typical. Nor has it one in a method in which the hop is shallow, with a filled level at its start or a counted saddle over the conduction edge or within 0.3 eV of it. Against the RPA at the same structures, 36 barriers of defects with H were on average 12% lower in r²SCAN, and 7 to 8% in HSE06 and DD-PBE0, while HISS's scattered by 12%. For 24 of bare vacancies, the root mean square difference was 5% in HSE06 and DD-PBE0, 10% in r²SCAN and 14% in HISS. Converged again in cells eight times as large, in r²SCAN at the lower cutoff, 61 barriers moved by 0.10 eV (root mean square; 12% of their mean), and most where the defect rearranges the film widely. Nine more had saddles whose filled level lay over r²SCAN's conduction edge or within 0.3 eV of it, and at least four of those ionised. Even with their electrons kept at the defect, the nine fell by 25% on average (17% in HSE06 at those structures), and two by over 75%. We found no measured barrier or rate that is known to be this defect's, so these values are unchecked. Models of films' anneals and transistors' drift that were built on like calculations have missed their tests against measurements."], "members": [{"member": "cell 1, site 157", "r²SCAN": 0.57, "HSE06": 0.63, "DD-PBE0": 0.64, "HISS": 0.72, "HSE06, relaxed": 0.64}, {"member": "cell 4, site 140", "r²SCAN": 0.88, "HSE06": 0.88, "DD-PBE0": 0.88, "HISS": 0.89, "HSE06, relaxed": 0.88}, {"member": "cell 5, site 94", "r²SCAN": 0.49, "HSE06": 0.55, "DD-PBE0": 0.61, "HISS": 0.76, "HSE06, relaxed": 0.56}, {"member": "cell 6, site 97", "r²SCAN": 0.9, "HSE06": 0.92, "DD-PBE0": 0.92, "HISS": 0.94, "HSE06, relaxed": 0.92}, {"member": "cell 7, site 113", "r²SCAN": 0.36, "HSE06": 0.34, "DD-PBE0": 0.35, "HISS": 0.36, "HSE06, relaxed": 0.35}, {"member": "cell 8, site 126", "r²SCAN": 0.93, "HSE06": 0.93, "DD-PBE0": 0.94, "HISS": 1.01, "HSE06, relaxed": 0.92}], "agreement": {"margin": 0.05, "all methods": {"on_each_member's_sign": {"agree": 6, "disagree": 0}, "on_each_pair's_order": {"agree": 11, "disagree": 0, "too_close_to_tell": 4}}, "HSE06 against r²SCAN": {"on_each_member's_sign": {"agree": 6, "disagree": 0}, "on_each_pair's_order": {"agree": 12, "disagree": 0, "too_close_to_tell": 3}, "mean_difference": 0.02, "mean_absolute_difference_as_percent_of_the_mean_size": 3.9, "mean_absolute_difference_in_changes_between_members_as_percent_of_their_mean_size": 13.7}, "DD-PBE0 against r²SCAN": {"on_each_member's_sign": {"agree": 6, "disagree": 0}, "on_each_pair's_order": {"agree": 11, "disagree": 0, "too_close_to_tell": 4}, "mean_difference": 0.035, "mean_absolute_difference_as_percent_of_the_mean_size": 5.6, "mean_absolute_difference_in_changes_between_members_as_percent_of_their_mean_size": 19.8}, "HISS against r²SCAN": {"on_each_member's_sign": {"agree": 6, "disagree": 0}, "on_each_pair's_order": {"agree": 11, "disagree": 0, "too_close_to_tell": 4}, "mean_difference": 0.0917, "mean_absolute_difference_as_percent_of_the_mean_size": 13.3, "mean_absolute_difference_in_changes_between_members_as_percent_of_their_mean_size": 41.2}, "HSE06, relaxed against r²SCAN": {"on_each_member's_sign": {"agree": 6, "disagree": 0}, "on_each_pair's_order": {"agree": 12, "disagree": 0, "too_close_to_tell": 3}, "mean_difference": 0.0233, "mean_absolute_difference_as_percent_of_the_mean_size": 4.4, "mean_absolute_difference_in_changes_between_members_as_percent_of_their_mean_size": 15.0}}}, {"quantity": "the formation energy at charge 0, where H₂ splits as it settles, in eV", "methods_and_checks": ["Plane-wave PAW DFT, in periodic amorphous cells of about 72 metal atoms that a learned potential quenched and r²SCAN relaxed. r²SCAN found the structures, and the hybrids are single points there. DD-PBE0 has 1/ε∞ of exact exchange, and HISS is a double range-separated hybrid. \"HSE06, relaxed\" is no single point, but has each structure converged again in HSE06. At each charge DFT relaxed starting structures about the site, and for a full shell that stayed there a learned potential proposed more. The lowest form at the site was taken, which needn't be the lowest in the cell. Where hops were searched, it then settled, step by step, into any lower minimum that it reaches with its electrons kept, either over less than 0.2 eV or, if that minimum is no hop away, by a way no higher than its lowest hop. Values are for the settled form unless they say otherwise. Only intact H₂ was searched, and a split pair may lie lower. Its turning is treated as a harmonic vibration, which is crude in a wide void. A formation energy has the Fermi level at the conduction edge, counts O from ½O₂ and H from ½H₂ at rest, and has Kumagai and Oba's correction for a charge's images. A level (q/q′) is the Fermi level at which those charges tie. Levels are counted from the same method's conduction edge in the perfect cell, with its atoms at rest, so a negative one is in the gap and a positive one in the band. A site that has no such form, as one that traps nothing, has no value. From each method's conduction edge, 29 levels lay on average 0.57 eV higher in r²SCAN than in the RPA with G₀W₀'s edge, and 0.40 higher in HSE06 (19 and 14% of G₀W₀'s gap). DD-PBE0's and HISS's differed from the RPA's by 2 and 5% of it (root mean squares), though their gaps are 17% wider. In a larger sample r²SCAN's offset from the RPA was about 60% greater in Ga₂O₃ than in In-rich films, and HSE06's 35% (from seven and eight levels), so both probably understate a fall in levels with Ga. Shallow forms may ionise in a larger cell, and are commonest in films with little Ga. We found no measured energy of H₂ in such a film, so that is unchecked. In crystalline ZnO, r²SCAN's harmonic H–H stretch was 1.4% under the one that measured lines imply."], "members": [{"member": "cell 2, site 116", "r²SCAN": -0.19, "HSE06": -0.13, "DD-PBE0": -0.15, "HISS": -0.17, "HSE06, relaxed": -0.13}, {"member": "cell 3, site 116", "r²SCAN": -0.47, "HSE06": -0.41, "DD-PBE0": -0.39, "HISS": -0.32, "HSE06, relaxed": -0.39}], "agreement": {"margin": 0.05, "all methods": {"on_each_member's_sign": {"agree": 2, "disagree": 0}, "on_each_pair's_order": {"agree": 1, "disagree": 0}}, "HSE06 against r²SCAN": {"on_each_member's_sign": {"agree": 2, "disagree": 0}, "on_each_pair's_order": {"agree": 1, "disagree": 0}, "mean_difference": 0.06, "mean_absolute_difference_as_percent_of_the_mean_size": 18.2, "mean_absolute_difference_in_changes_between_members_as_percent_of_their_mean_size": 0.0}, "DD-PBE0 against r²SCAN": {"on_each_member's_sign": {"agree": 2, "disagree": 0}, "on_each_pair's_order": {"agree": 1, "disagree": 0}, "mean_difference": 0.06, "mean_absolute_difference_as_percent_of_the_mean_size": 18.2, "mean_absolute_difference_in_changes_between_members_as_percent_of_their_mean_size": 14.3}, "HISS against r²SCAN": {"on_each_member's_sign": {"agree": 2, "disagree": 0}, "on_each_pair's_order": {"agree": 1, "disagree": 0}, "mean_difference": 0.085, "mean_absolute_difference_as_percent_of_the_mean_size": 25.8, "mean_absolute_difference_in_changes_between_members_as_percent_of_their_mean_size": 46.4}, "HSE06, relaxed against r²SCAN": {"on_each_member's_sign": {"agree": 2, "disagree": 0}, "on_each_pair's_order": {"agree": 1, "disagree": 0}, "mean_difference": 0.07, "mean_absolute_difference_as_percent_of_the_mean_size": 21.2, "mean_absolute_difference_in_changes_between_members_as_percent_of_their_mean_size": 7.1}}}, {"quantity": "the barrier of the lowest hop found at charge 0 (from one H on metal and a hydroxyl to H₂), in eV", "methods_and_checks": ["Plane-wave PAW DFT, in periodic amorphous cells of about 72 metal atoms that a learned potential quenched and r²SCAN relaxed. r²SCAN found the structures, and the hybrids are single points there. DD-PBE0 has 1/ε∞ of exact exchange, and HISS is a double range-separated hybrid. \"HSE06, relaxed\" is no single point, but has each structure converged again in HSE06. At each charge DFT relaxed starting structures about the site, and for a full shell that stayed there a learned potential proposed more. The lowest form at the site was taken, which needn't be the lowest in the cell. Where hops were searched, it then settled, step by step, into any lower minimum that it reaches with its electrons kept, either over less than 0.2 eV or, if that minimum is no hop away, by a way no higher than its lowest hop. Values are for the settled form unless they say otherwise. Only intact H₂ was searched, and a split pair may lie lower. Its turning is treated as a harmonic vibration, which is crude in a wide void. A hop moves an O or H by over 1.5 Å to another site, or changes what an H is bonded to. It keeps any trapped electrons at every minimum and saddle on its way, and in r²SCAN has a barrier back of at least 0.15 eV. Its barrier is r²SCAN's highest saddle over the start, with no zero-point energy or correction for images. Where it has several, those within 0.1 eV of that one were tested too, and some lower ones, as where its prefactor is large. Its rate adds the waiting time over any of them that lengthens the wait by a quarter or more in some method. An untested one may still be the slowest. A rate is along that one way, and counts no time in any minimum but the start. A hop's end may fall further. A single hop may be undone, so these aren't the activation energies of diffusion. A hop is a site's lowest of its sort in r²SCAN, even where the defect would sooner ionise. A site has no value where none of that sort was converged, and may have none where its search suggests a lower one, so those that have one needn't be typical. Nor has it one in a method in which the hop is shallow, with a filled level at its start or a counted saddle over the conduction edge or within 0.3 eV of it. Against the RPA at the same structures, 36 barriers of defects with H were on average 12% lower in r²SCAN, and 7 to 8% in HSE06 and DD-PBE0, while HISS's scattered by 12%. For 24 of bare vacancies, the root mean square difference was 5% in HSE06 and DD-PBE0, 10% in r²SCAN and 14% in HISS. Converged again in cells eight times as large, in r²SCAN at the lower cutoff, 61 barriers moved by 0.10 eV (root mean square; 12% of their mean), and most where the defect rearranges the film widely. Nine more had saddles whose filled level lay over r²SCAN's conduction edge or within 0.3 eV of it, and at least four of those ionised. Even with their electrons kept at the defect, the nine fell by 25% on average (17% in HSE06 at those structures), and two by over 75%. We found no measured barrier or rate that is known to be this defect's, so these values are unchecked. Models of films' anneals and transistors' drift that were built on like calculations have missed their tests against measurements."], "members": [{"member": "cell 2, site 116", "r²SCAN": 0.49, "HSE06": 0.55, "DD-PBE0": 0.58, "HISS": 0.62, "HSE06, relaxed": 0.56}, {"member": "cell 3, site 116", "r²SCAN": 0.6, "HSE06": 0.63, "DD-PBE0": 0.66, "HISS": 0.7, "HSE06, relaxed": 0.64}], "agreement": {"margin": 0.05, "all methods": {"on_each_member's_sign": {"agree": 2, "disagree": 0}, "on_each_pair's_order": {"agree": 1, "disagree": 0}}, "HSE06 against r²SCAN": {"on_each_member's_sign": {"agree": 2, "disagree": 0}, "on_each_pair's_order": {"agree": 1, "disagree": 0}, "mean_difference": 0.045, "mean_absolute_difference_as_percent_of_the_mean_size": 8.3, "mean_absolute_difference_in_changes_between_members_as_percent_of_their_mean_size": 27.3}, "DD-PBE0 against r²SCAN": {"on_each_member's_sign": {"agree": 2, "disagree": 0}, "on_each_pair's_order": {"agree": 1, "disagree": 0}, "mean_difference": 0.075, "mean_absolute_difference_as_percent_of_the_mean_size": 13.8, "mean_absolute_difference_in_changes_between_members_as_percent_of_their_mean_size": 27.3}, "HISS against r²SCAN": {"on_each_member's_sign": {"agree": 2, "disagree": 0}, "on_each_pair's_order": {"agree": 1, "disagree": 0}, "mean_difference": 0.115, "mean_absolute_difference_as_percent_of_the_mean_size": 21.1, "mean_absolute_difference_in_changes_between_members_as_percent_of_their_mean_size": 27.3}, "HSE06, relaxed against r²SCAN": {"on_each_member's_sign": {"agree": 2, "disagree": 0}, "on_each_pair's_order": {"agree": 1, "disagree": 0}, "mean_difference": 0.055, "mean_absolute_difference_as_percent_of_the_mean_size": 10.1, "mean_absolute_difference_in_changes_between_members_as_percent_of_their_mean_size": 27.3}}}, {"quantity": "the barrier of the lowest hop found at charge 0 (the proton moves to another O), in eV", "methods_and_checks": ["Plane-wave PAW DFT, in periodic amorphous cells of about 72 metal atoms that a learned potential quenched and r²SCAN relaxed. r²SCAN found the structures, and the hybrids are single points there. DD-PBE0 has 1/ε∞ of exact exchange, and HISS is a double range-separated hybrid. \"HSE06, relaxed\" is no single point, but has each structure converged again in HSE06. At each charge DFT relaxed starting structures about the site, and for a full shell that stayed there a learned potential proposed more. The lowest form at the site was taken, which needn't be the lowest in the cell. Where hops were searched, it then settled, step by step, into any lower minimum that it reaches with its electrons kept, either over less than 0.2 eV or, if that minimum is no hop away, by a way no higher than its lowest hop. Values are for the settled form unless they say otherwise. Only intact H₂ was searched, and a split pair may lie lower. Its turning is treated as a harmonic vibration, which is crude in a wide void. A hop moves an O or H by over 1.5 Å to another site, or changes what an H is bonded to. It keeps any trapped electrons at every minimum and saddle on its way, and in r²SCAN has a barrier back of at least 0.15 eV. Its barrier is r²SCAN's highest saddle over the start, with no zero-point energy or correction for images. Where it has several, those within 0.1 eV of that one were tested too, and some lower ones, as where its prefactor is large. Its rate adds the waiting time over any of them that lengthens the wait by a quarter or more in some method. An untested one may still be the slowest. A rate is along that one way, and counts no time in any minimum but the start. A hop's end may fall further. A single hop may be undone, so these aren't the activation energies of diffusion. A hop is a site's lowest of its sort in r²SCAN, even where the defect would sooner ionise. A site has no value where none of that sort was converged, and may have none where its search suggests a lower one, so those that have one needn't be typical. Nor has it one in a method in which the hop is shallow, with a filled level at its start or a counted saddle over the conduction edge or within 0.3 eV of it. Against the RPA at the same structures, 36 barriers of defects with H were on average 12% lower in r²SCAN, and 7 to 8% in HSE06 and DD-PBE0, while HISS's scattered by 12%. For 24 of bare vacancies, the root mean square difference was 5% in HSE06 and DD-PBE0, 10% in r²SCAN and 14% in HISS. Converged again in cells eight times as large, in r²SCAN at the lower cutoff, 61 barriers moved by 0.10 eV (root mean square; 12% of their mean), and most where the defect rearranges the film widely. Nine more had saddles whose filled level lay over r²SCAN's conduction edge or within 0.3 eV of it, and at least four of those ionised. Even with their electrons kept at the defect, the nine fell by 25% on average (17% in HSE06 at those structures), and two by over 75%. We found no measured barrier or rate that is known to be this defect's, so these values are unchecked. Models of films' anneals and transistors' drift that were built on like calculations have missed their tests against measurements."], "members": [{"member": "cell 2, site 116", "r²SCAN": 0.66, "HSE06": 0.65, "DD-PBE0": 0.66, "HISS": 0.72, "HSE06, relaxed": 0.66}, {"member": "cell 3, site 116", "r²SCAN": 0.78, "HSE06": 0.82, "DD-PBE0": 0.87, "HISS": 0.97, "HSE06, relaxed": 0.82}], "agreement": {"margin": 0.05, "all methods": {"on_each_member's_sign": {"agree": 2, "disagree": 0}, "on_each_pair's_order": {"agree": 1, "disagree": 0}}, "HSE06 against r²SCAN": {"on_each_member's_sign": {"agree": 2, "disagree": 0}, "on_each_pair's_order": {"agree": 1, "disagree": 0}, "mean_difference": 0.015, "mean_absolute_difference_as_percent_of_the_mean_size": 3.5, "mean_absolute_difference_in_changes_between_members_as_percent_of_their_mean_size": 41.7}, "DD-PBE0 against r²SCAN": {"on_each_member's_sign": {"agree": 2, "disagree": 0}, "on_each_pair's_order": {"agree": 1, "disagree": 0}, "mean_difference": 0.045, "mean_absolute_difference_as_percent_of_the_mean_size": 6.2, "mean_absolute_difference_in_changes_between_members_as_percent_of_their_mean_size": 75.0}, "HISS against r²SCAN": {"on_each_member's_sign": {"agree": 2, "disagree": 0}, "on_each_pair's_order": {"agree": 1, "disagree": 0}, "mean_difference": 0.125, "mean_absolute_difference_as_percent_of_the_mean_size": 17.4, "mean_absolute_difference_in_changes_between_members_as_percent_of_their_mean_size": 108.3}, "HSE06, relaxed against r²SCAN": {"on_each_member's_sign": {"agree": 2, "disagree": 0}, "on_each_pair's_order": {"agree": 1, "disagree": 0}, "mean_difference": 0.02, "mean_absolute_difference_as_percent_of_the_mean_size": 2.8, "mean_absolute_difference_in_changes_between_members_as_percent_of_their_mean_size": 33.3}}}]}